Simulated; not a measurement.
{"material": "Fm-3m ThGe(100) on Fm-3m VN(100)", "family": "joints between two conductors", "design": {"substrate": "VN", "film": "ThGe", "fit": 1}, "method": "One abrupt interface between two stoichiometric slabs in vacuum, at 0 K, with the film strained to the substrate. Indices are on the axes of each space group's standard setting. Each crystal was relaxed beforehand in r²SCAN+rVV10 in VASP. The learned potential PET-MAD ranked its faces and endings, and with D3 chose the arrangement, and but for magnetic metals and some other magnets set the film's thinning and inner displacements and each slab's far face, which DFT holds as they are. r²SCAN+rVV10 in our DFT code (PAW, 480 eV, dipole correction) relaxed up to 6 Å on each side of the interface, and the same atoms of each slab alone, for up to three pairs of endings. The values are those of the pair with the highest work of separation less the cost of its two cuts, which is the potential's less what the bare slabs gain in DFT.", "check_against_measurements": {"summary": "The works were compared with published values for 30 pairs. The 6 pairs of solid elements, whose values rest on estimated surface energies, were 0.27 J/m² off (root mean square), but the 24 of a metal on a carbide, nitride or boride, mostly measured as liquid drops and then raised by 28% (the median by which the solid metals' calculated surface energies exceed their liquids' measured surface tensions), were 1.3 J/m² too high on average, and their differences hardly beat predicting none (1.15 against 1.26 J/m²). The work functions of 41 faces, nearly all of elements, were 0.31 eV off, and 0.11 eV too low on average. Works between other compounds, and the distance, are unchecked. About a fifth of the library was added after this comparison: most of its magnets, ordered alloys and semimetals, every crystal of over 24 atoms, and those with Pr, Nd or a noble gas.", "properties": {"work of separation": {"bar": "missed, with an error in a change of 1.18 J/m², against a bar of 0.45 and 1.44 for predicting no change", "least_change_taken_as_resolved": "1.45 J/m²"}, "contact potential": {"bar": "missed, with an error in a change of 0.41 eV, against a bar of 0.30 and 0.82 for predicting no change", "least_change_taken_as_resolved": "0.45 eV"}}}, "warnings": ["VN is taken to have no magnetic order, and so has no spin here, whether or not r²SCAN would give it a moment.", "Nothing tests how far the two crystals would react in time, or whether this interface could be grown. Other faces, endings or oxygen contents can give very different values."], "substrate": {"formula": "VN", "space_group": "Fm-3m", "lattice_lengths_A": [4.099, 4.099, 4.099], "face": "(100)", "cells_in_the_ending": 1, "outer_planes_before_relaxing": "VN, VN at 2.0 Å", "on_the_relaxed_bare_face": "each element's outermost atom lies at a depth of 0.0 Å for N and 0.3 Å for V", "bare_work_function_eV": 3.76}, "film": {"formula": "ThGe", "space_group": "Fm-3m", "lattice_lengths_A": [6.074, 6.074, 6.074], "face": "(100)", "cells_in_the_ending": 1, "outer_planes_before_relaxing": "ThGe, ThGe at 3.0 Å", "on_the_relaxed_bare_face": "each element's outermost atom lies at a depth of 0.0 Å for Ge and 0.1 Å for Th", "note": "The lattice lengths are the unstrained crystal's, and the bare levels the strained film's.", "bare_work_function_eV": 3.87}, "fit": "4 cells of ThGe(100) on 9 of VN(100), with [01-1] along [011], in 75.6 Å² and 140 atoms; the film is strained by +1.2% and +1.2% in the plane and +0.0% along its normal", "values": {"work_of_separation_J_per_m2": 1.62, "shortest_distance_across_A": 2.45, "contact_potential_eV": 0.12}, "standard_errors": {}, "definitions": {"work_of_separation_J_per_m2": "The energy to part the interface into two relaxed slabs, with the film still strained.", "shortest_distance_across_A": "The shortest distance between an atom of the substrate and one of the film.", "contact_potential_eV": "The film's work function less the substrate's, on the bare faces that join."}, "search": ["the learned potential PET-MAD, with D3's dispersion, relaxed 32 placings, and has a work of separation of 1.73 J/m² for this one", "VN ends, before relaxing and in one cell of its face, in VN, VN at 2.0 Å", "ThGe ends, before relaxing and in one cell of its face, in ThGe, ThGe at 3.0 Å"], "other_endings": [], "bonding": "shortest distance across 2.45 Å (Th–N, the film's atom first); contacts within 1.17 times their covalent radii and 0.7 Å of both atoms' shortest: Th–N 5.3 per nm² at 2.45–2.58 Å, Ge–V 9.3 per nm² at 2.57–3.14 Å, Th–V 5.3 per nm² at 3.08–3.14 Å", "structure": {"cell_A": [[8.696, 0.0, 0.0], [0.0, 8.696, 0.0], [0.0, 0.0, 35.84]], "symbols": "V N V N V N V N V N V N V N V N V N V N V N V N V N V N V N V N V N V N V N V N V N V N V N V N V N V N V N V N V N V N V N V N V N V N V N V N V N V N V N V N V N V N V N V N V N V N V N V N V N V N V N V N V N V N Th Ge Th Ge Th Ge Th Ge Th Ge Th Ge Th Ge Th Ge Th Ge Th Ge Th Ge Th Ge Th Ge Th Ge Th Ge Th Ge", "substrate_atoms": 108, "positions_from_the_learned_potential_A": [[1.45, 1.45, 7.15], [0.0, 2.9, 6.9], [0.0, 8.69, 8.95], [1.45, 1.45, 9.06], [1.45, 1.45, 11.1], [0.0, 0.0, 11.1], [8.56, 0.02, 13.1], [1.41, 1.43, 13.2], [1.56, 1.46, 15.42], [0.01, 0.11, 15.19], [0.11, 8.58, 17.19], [1.53, 1.39, 17.45], [1.45, 4.35, 7.15], [0.0, 5.8, 6.9], [0.0, 2.9, 8.95], [1.45, 4.35, 9.06], [1.45, 4.35, 11.1], [-0.0, 2.9, 11.1], [0.1, 2.89, 13.02], [1.49, 4.26, 13.18], [1.42, 4.29, 15.5], [0.06, 2.88, 15.36], [8.47, 2.93, 17.46], [1.52, 4.4, 17.41], [1.45, 7.25, 7.15], [0.0, 0.0, 6.9], [0.0, 5.79, 8.95], [1.45, 7.24, 9.06], [1.45, 7.25, 11.1], [-0.0, 5.8, 11.1], [0.15, 5.74, 13.06], [1.44, 7.32, 13.13], [1.32, 7.26, 15.24], [0.04, 5.72, 15.2], [0.04, 6.02, 17.23], [1.59, 7.25, 17.22], [4.35, 1.45, 7.15], [2.9, 2.9, 6.9], [2.9, 8.69, 8.95], [4.35, 1.45, 9.06], [4.35, 1.45, 11.1], [2.9, -0.0, 11.1], [2.92, 0.18, 13.07], [4.47, 1.45, 13.11], [4.21, 1.47, 15.13], [2.92, 8.63, 15.07], [2.99, 0.01, 16.99], [4.43, 1.36, 17.14], [4.35, 4.35, 7.15], [2.9, 5.8, 6.9], [2.9, 2.9, 8.95], [4.35, 4.35, 9.06], [4.35, 4.35, 11.1], [2.9, 2.9, 11.1], [2.91, 2.76, 13.08], [4.28, 4.33, 13.13], [4.37, 4.48, 15.2], [2.91, 2.95, 15.2], [3.02, 2.74, 17.22], [4.34, 4.38, 17.22], [4.35, 7.25, 7.15], [2.9, 0.0, 6.9], [2.9, 5.79, 8.95], [4.35, 7.24, 9.06], [4.35, 7.25, 11.1], [2.9, 5.8, 11.1], [2.7, 5.79, 13.03], [4.37, 7.22, 13.06], [4.38, 7.09, 15.05], [2.83, 5.79, 15.09], [3.1, 5.89, 17.03], [4.41, 7.29, 17.05], [7.25, 1.45, 7.15], [5.8, 2.9, 6.9], [5.8, 8.69, 8.95], [7.25, 1.45, 9.06], [7.25, 1.45, 11.1], [5.8, -0.0, 11.1], [6.03, 0.0, 13.04], [7.27, 1.54, 13.19], [7.25, 1.63, 15.39], [5.85, 0.01, 15.06], [5.83, 8.6, 16.91], [7.2, 1.39, 17.39], [7.25, 4.35, 7.15], [5.8, 5.8, 6.9], [5.8, 2.9, 8.95], [7.25, 4.35, 9.06], [7.25, 4.35, 11.1], [5.8, 2.9, 11.1], [5.85, 3.05, 13.04], [7.35, 4.33, 13.2], [7.3, 4.25, 15.42], [5.77, 2.93, 15.16], [5.75, 2.93, 17.18], [7.2, 4.43, 17.43], [7.25, 7.25, 7.15], [5.8, 0.0, 6.9], [5.8, 5.79, 8.95], [7.25, 7.24, 9.06], [7.25, 7.25, 11.1], [5.8, 5.8, 11.1], [5.82, 5.6, 13.05], [7.29, 7.15, 13.12], [7.43, 7.28, 15.17], [5.92, 5.78, 15.09], [5.7, 5.81, 17.01], [7.21, 7.26, 17.18], [4.3, 2.81, 28.78], [2.13, 4.98, 28.94], [2.13, 4.98, 25.84], [4.3, 2.81, 25.85], [4.3, 2.81, 22.83], [2.13, 4.99, 22.82], [2.05, 4.9, 19.76], [4.31, 2.82, 19.71], [8.65, 2.81, 28.78], [6.48, 4.98, 28.94], [6.47, 4.98, 25.84], [8.64, 2.81, 25.85], [8.64, 2.81, 22.92], [6.46, 5.0, 22.85], [6.59, 4.93, 19.86], [8.65, 2.84, 20.06], [4.3, 7.15, 28.78], [2.13, 0.63, 28.94], [2.13, 0.63, 25.84], [4.3, 7.16, 25.85], [4.3, 7.16, 22.81], [2.14, 0.63, 22.85], [2.05, 0.75, 19.87], [4.29, 7.15, 19.62], [8.65, 7.15, 28.78], [6.48, 0.63, 28.94], [6.47, 0.63, 25.84], [8.64, 7.16, 25.85], [8.65, 7.16, 22.83], [6.46, 0.63, 22.82], [6.59, 0.76, 19.82], [8.67, 7.19, 19.73]], "relaxed_positions_A": [[1.45, 1.45, 7.15], [0.0, 2.9, 6.9], [0.0, 8.69, 8.95], [1.45, 1.45, 9.06], [1.45, 1.45, 11.1], [0.0, 0.0, 11.1], [8.51, 0.03, 13.07], [1.36, 1.42, 13.18], [1.44, 1.5, 15.5], [0.01, 0.05, 15.19], [-0.04, 8.46, 17.18], [1.51, 1.37, 17.46], [1.45, 4.35, 7.15], [0.0, 5.8, 6.9], [0.0, 2.9, 8.95], [1.45, 4.35, 9.06], [1.45, 4.35, 11.1], [0.0, 2.9, 11.1], [0.04, 2.87, 13.05], [1.46, 4.25, 13.18], [1.45, 4.28, 15.52], [0.03, 2.89, 15.37], [8.4, 2.9, 17.46], [1.5, 4.42, 17.46], [1.45, 7.25, 7.15], [0.0, 0.0, 6.9], [0.0, 5.79, 8.95], [1.45, 7.24, 9.06], [1.45, 7.25, 11.1], [0.0, 5.8, 11.1], [0.19, 5.78, 13.07], [1.44, 7.37, 13.1], [1.42, 7.22, 15.15], [0.03, 5.74, 15.21], [-0.03, 6.05, 17.2], [1.55, 7.27, 17.21], [4.35, 1.45, 7.15], [2.9, 2.9, 6.9], [2.9, 8.69, 8.95], [4.35, 1.45, 9.06], [4.35, 1.45, 11.1], [2.9, 0.0, 11.1], [2.89, 0.22, 13.09], [4.46, 1.48, 13.1], [4.28, 1.5, 15.12], [2.86, 8.72, 15.11], [3.05, -0.14, 17.05], [4.4, 1.39, 17.17], [4.35, 4.35, 7.15], [2.9, 5.8, 6.9], [2.9, 2.9, 8.95], [4.35, 4.35, 9.06], [4.35, 4.35, 11.1], [2.9, 2.9, 11.1], [2.86, 2.72, 13.06], [4.22, 4.35, 13.09], [4.35, 4.26, 15.12], [2.85, 2.9, 15.19], [3.12, 2.88, 17.22], [4.36, 4.39, 17.17], [4.35, 7.25, 7.15], [2.9, 0.0, 6.9], [2.9, 5.79, 8.95], [4.35, 7.24, 9.06], [4.35, 7.25, 11.1], [2.9, 5.8, 11.1], [2.68, 5.79, 13.1], [4.34, 7.25, 13.05], [4.29, 7.24, 15.03], [2.86, 5.74, 15.12], [3.01, 5.96, 17.05], [4.44, 7.25, 17.09], [7.25, 1.45, 7.15], [5.8, 2.9, 6.9], [5.8, 8.69, 8.95], [7.25, 1.45, 9.06], [7.25, 1.45, 11.1], [5.8, 0.0, 11.1], [6.01, 0.02, 13.07], [7.23, 1.56, 13.19], [7.28, 1.51, 15.36], [5.82, -0.0, 15.06], [5.75, 8.64, 16.93], [7.18, 1.33, 17.44], [7.25, 4.35, 7.15], [5.8, 5.8, 6.9], [5.8, 2.9, 8.95], [7.25, 4.35, 9.06], [7.25, 4.35, 11.1], [5.8, 2.9, 11.1], [5.82, 3.13, 13.07], [7.37, 4.36, 13.19], [7.31, 4.29, 15.37], [5.82, 2.89, 15.16], [5.81, 2.9, 17.13], [7.17, 4.47, 17.45], [7.25, 7.25, 7.15], [5.8, 0.0, 6.9], [5.8, 5.79, 8.95], [7.25, 7.24, 9.06], [7.25, 7.25, 11.1], [5.8, 5.8, 11.1], [5.8, 5.59, 13.07], [7.27, 7.14, 13.12], [7.34, 7.24, 15.17], [5.81, 5.78, 15.07], [5.7, 5.82, 16.94], [7.1, 7.23, 17.23], [4.14, 2.87, 28.81], [1.97, 5.05, 28.98], [1.96, 5.05, 25.88], [4.13, 2.88, 25.89], [4.14, 2.88, 22.86], [1.97, 5.06, 22.88], [1.91, 4.95, 19.82], [4.17, 2.88, 19.81], [8.49, 2.87, 28.81], [6.32, 5.05, 28.98], [6.31, 5.05, 25.88], [8.48, 2.88, 25.89], [8.49, 2.88, 22.92], [6.31, 5.06, 22.86], [6.41, 5.0, 19.83], [8.48, 2.88, 20.02], [4.14, 7.22, 28.81], [1.97, 0.7, 28.98], [1.96, 0.7, 25.88], [4.13, 7.23, 25.89], [4.14, 7.23, 22.86], [1.97, 0.7, 22.87], [1.9, 0.79, 19.81], [4.03, 7.22, 19.71], [8.49, 7.22, 28.81], [6.32, 0.7, 28.98], [6.31, 0.7, 25.88], [8.48, 7.23, 25.89], [8.5, 7.23, 22.86], [6.3, 0.69, 22.85], [6.39, 0.77, 19.83], [8.52, 7.23, 19.8]], "largest_force_eV_per_A": 0.068}, "run_times": ["structure search with the learned potential PET-MAD and D3 (140 atoms): 345 s on 16 vCPUs (AMD EPYC).", "r²SCAN+rVV10 relaxation of a slab in our DFT code, 4 runs (32 to 140 atoms): 62 to 1,138 s each on 16 vCPUs (Intel Xeon).", "r²SCAN+rVV10 single point of a slab in our DFT code, 3 runs (32 to 140 atoms): 33 to 496 s each on 16 vCPUs (Intel Xeon)."]}